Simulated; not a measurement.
{"formula": "C2H10O3S", "space_group": "P2_1/c", "property": "effective masses", "method": {"name": "r²SCAN+rVV10 without spin–orbit coupling or phonons, as the bare bands' conductivity masses, averaged over each edge's carriers at 300 K", "program": "The DFT code and BoltzTraP2 26.3.1"}, "notes": ["A carrier's mass is the harmonic mean over directions.", "The distance to the next band is the least at one k-point, among the states within 0.1 eV of the edge.", "A density-of-states mass gives the effective density of states at 300 K, and can lie under the conductivity mass where a band isn't parabolic.", "Coordinates of k are in the reciprocal axes of the conventional cell.", "The remaining notes are on the crystal's structure and ground state.", "In a crystal of molecules, the gap in r²SCAN+rVV10 was typically 35 to 45% narrower than by G₀W₀ in our tests."], "caution": "Some of these results are doubtful; see the notes after them.", "values": {"electron_mass_mₑ": 2.6, "electron_masses_by_direction_mₑ": {"along b": 2.2, "at 4° from a": 2.5, "at 4° from the normal to the ab plane": 3.6}, "electron_density_of_states_mass_mₑ": 2.4, "effective_density_of_conduction_states_at_300_K_per_cm3": 9.2e+19, "conduction_bottom_at": "zone-boundary point k = (0.5, 0, 0)", "distance_to_the_next_conduction_band_eV": 0.0, "hole_mass_mₑ": 6.9, "hole_masses_by_direction_mₑ": {"at 21° from [101]": 3.3, "at 9° from [10−1]": 12, "along b": 22}, "hole_density_of_states_mass_mₑ": 7.1, "effective_density_of_valence_states_at_300_K_per_cm3": 4.7e+20, "valence_top_at": "Γ", "distance_to_the_next_valence_band_eV": 0.0}, "structure": {"cell": {"a": 6.29, "b": 8.812, "c": 10.573, "beta": 106.02}, "sites": [["C", "4e", 0.0319, 0.2229, 0.4561], ["C", "4e", 0.2881, 0.6667, 0.9254], ["H", "4e", 0.0498, 0.6493, 0.1258], ["H", "4e", 0.1321, 0.1928, 0.924], ["H", "4e", 0.1298, 0.1567, 0.5391], ["H", "4e", 0.1552, 0.6157, 0.8482], ["H", "4e", 0.2177, 0.1249, 0.217], ["H", "4e", 0.2297, 0.0052, 0.7931], ["H", "4e", 0.3529, 0.1475, 0.7563], ["H", "4e", 0.3567, 0.586, 0.0042], ["H", "4e", 0.4187, 0.7102, 0.8857], ["H", "4e", 0.4707, 0.0827, 0.2612], ["O", "4e", 0.0563, 0.5801, 0.3763], ["O", "4e", 0.3176, 0.0399, 0.7353], ["O", "4e", 0.3621, 0.1591, 0.2713], ["S", "4e", 0.1782, 0.676, 0.4945]], "relaxed_in": "r²SCAN+rVV10", "starting_structure": "a measured one, of the deuterated compound, from the Crystallography Open Database"}, "ground_state": {"method": "r²SCAN+rVV10", "program": "dft", "energy_above_hull_meV_per_atom": 97, "magnetic_order": "none"}, "notes_on_the_results": {"notes": ["The remaining notes are on the crystal's structure and ground state.", "Its volume ends 9% smaller than in the measured structure from which it began. The calculation leaves out thermal and zero-point expansion."], "on_the_method": {"known_error": "We have no test on crystals of molecules or on bands as narrow as its holes', whose masses depend strongly on the functional, and whose real carriers often hop as small polarons."}}, "run_times": {"this_property": ["r²SCAN+rVV10 single point with band energies, 5 runs (64 atoms, 20 k-points): from 10 s (bands at 32 k-points) to 56 s (bands at 320 k-points) on 16 vCPUs (AMD EPYC), summing to 3.1 min.", "BoltzTraP2, band interpolation and Boltzmann transport (64 atoms, 8 bands, 347 irreducible k-points): 3 s on 4 vCPUs (Intel Xeon).", "Together these used 49 vCPU-minutes."]}}